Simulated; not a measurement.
{"material": "amorphous La₅₂Al₄₈ oxynitride with 18% N", "nominal_atomic_percent": {"Al": 20.2, "La": 21.88, "N": 10.42, "O": 47.49}, "how_its_cells_were_made": "The learned potential PET-MAD-S 1.6 cooled 6 melts of about 101 atoms (starting temperature 3500 to 4100 K) at 77 to 90 K/ps, with its pressure corrected to DFT's, to 45% of their starting temperature, and then to 300 K in a few ps. VASP, in r²SCAN+rVV10 without spin, then relaxed each glass's atoms and volume at 0 K. Springs kept the hot anions from pairing. So fast a quench leaves more disorder than a real glass has, and the composition may really crystallise or unmix.", "cell": "Number 3 of 6. One cell's values scatter about the glass's.", "atoms_in_the_cell": {"Al": 20, "La": 22, "N": 10, "O": 48}, "structure": {"method": "A learned potential's quench, last relaxed in r²SCAN+rVV10 by our DFT code.", "cubic_cell_side_angstrom": 11.401, "positions_angstrom": {"Al": [[2.39, 0.48, 8.22], [7.66, 5.09, 6.63], [1.4, 2.47, 9.35], [7.61, 9.53, 9.82], [11.29, 2.67, 0.53], [4.21, 0.89, 5.56], [1.63, 10.44, 5.8], [1.27, 5.48, 8.46], [7.68, 3.26, 2.84], [5.58, 9.17, 2.64], [4.4, 2.21, 9.73], [3.09, 8.49, 1.16], [5.54, 7.8, 11.25], [8.91, 0.96, 10.53], [11.38, 7.74, 6.73], [7.61, 6.56, 9.55], [3.06, 10.86, 2.92], [0.78, 4.03, 3.0], [5.32, 3.93, 5.34], [10.12, 8.06, 8.98]], "La": [[4.88, 10.21, 8.11], [9.71, 6.0, 0.67], [0.54, 8.16, 2.85], [6.07, 6.04, 3.21], [7.02, 1.7, 7.88], [2.15, 3.44, 6.27], [8.76, 9.6, 1.65], [7.13, 8.25, 6.31], [0.95, 11.06, 11.27], [7.28, 0.59, 4.19], [10.12, 2.36, 5.77], [3.23, 7.38, 5.53], [4.64, 5.56, 8.27], [11.24, 0.45, 3.19], [5.86, 0.15, 0.37], [4.31, 2.65, 2.64], [2.74, 5.45, 0.79], [9.86, 5.66, 4.19], [9.69, 3.67, 9.21], [10.33, 10.86, 7.62], [6.48, 3.93, 11.38], [1.88, 8.31, 9.33]], "N": [[1.37, 8.93, 6.83], [6.23, 3.71, 3.82], [4.01, 2.7, 5.34], [3.01, 2.21, 8.59], [4.08, 9.83, 1.82], [8.07, 10.84, 10.99], [8.63, 7.96, 10.05], [11.37, 6.78, 8.44], [2.49, 5.64, 7.05], [3.0, 11.37, 6.58]], "O": [[8.56, 0.85, 6.22], [5.38, 3.64, 9.35], [2.38, 5.75, 9.82], [10.74, 4.17, 11.23], [7.26, 6.32, 7.83], [0.6, 3.79, 8.45], [0.71, 0.89, 8.7], [1.93, 0.42, 1.97], [10.35, 1.24, 0.1], [9.76, 8.5, 7.19], [8.35, 5.16, 10.27], [7.86, 2.38, 10.36], [5.89, 9.26, 10.33], [4.78, 5.64, 5.26], [2.46, 3.99, 2.68], [0.15, 5.56, 2.33], [9.36, 1.23, 8.78], [3.82, 7.57, 11.28], [6.91, 2.03, 1.82], [7.82, 6.18, 5.23], [4.57, 2.18, 0.11], [5.73, 8.38, 4.23], [9.11, 4.15, 6.89], [6.35, 3.93, 6.79], [1.37, 2.36, 11.07], [6.02, 6.41, 10.28], [4.85, 4.92, 1.46], [11.34, 7.14, 5.06], [6.26, 7.91, 1.48], [4.25, 0.42, 3.83], [9.62, 7.48, 2.53], [8.91, 2.57, 3.9], [5.78, 0.37, 6.26], [7.34, 9.88, 8.08], [0.25, 3.92, 4.69], [4.83, 7.97, 7.23], [9.16, 10.89, 3.58], [6.71, 10.49, 2.44], [2.78, 10.56, 9.4], [11.12, 9.47, 9.5], [11.03, 10.1, 1.73], [0.21, 0.24, 5.66], [5.44, 0.78, 9.33], [11.37, 2.69, 2.25], [2.7, 7.29, 2.44], [8.19, 4.8, 2.05], [1.9, 10.0, 4.06], [1.53, 8.75, 0.39]]}}, "density": {"method": "The volume that VASP's r²SCAN+rVV10 gave after the learned potential's quench.", "known_error": "It was 4% from the measured density (root mean square) in 45 oxide glasses and dense films.", "g_per_cm3": 5.05}, "thermal_conductivity": {"method": "Calculated by the harmonic theory of Allen and Feldman, in r²SCAN+rVV10 without spin, by our plane-wave PAW DFT code. That relaxed the cell's atoms again at its volume, to 0.003 eV/Å, and found its force constants by perturbation theory, at 500 eV and Γ. They were interpolated to 4×4×4 wavevectors, with the long-ranged forces of the Born charges. A mode's diffusivity sums its couplings to the others by the heat flux, and we gave that sum's delta function a Gaussian's standard deviation of 1.1 meV, which is four spacings of the lower half of the modes. The modes have Bose–Einstein statistics, and the structure is frozen at every temperature. Anharmonicity, the long free paths of sound waves, any electrons' heat and a film's interfaces are left out.", "known_error": "It usually reads low, and it failed its check on films. For about 55 bulk oxide glasses at room temperature, it gave a median 0.8 of the measured value, and 0.65 to 1.1 for eight in ten. About a quarter of those were measured as diffusivities, which we multiplied by our own heat capacities. For 19 oxide and nitride films the median was 0.8 too, but that range was 0.5 to 1.6, and it predicted the changes between one laboratory's films no better than assuming none. In–Zn and In–Ga–Zn oxides read 0.45 to 0.75, and no oxide of Hf or Zr could be checked. Other temperatures are nearly unchecked, and the cold values can be much lower still, as Si₃N₄'s was at 100 K.", "at_300_k_w_per_m_k": 0.762, "along_x_y_and_z_at_300_k_w_per_m_k": [0.766, 0.771, 0.748], "by_temperature_w_per_m_k": {"100 K": 0.384, "150 K": 0.532, "200 K": 0.638, "250 K": 0.711, "300 K": 0.762, "400 K": 0.825, "500 K": 0.86, "600 K": 0.881}}, "dielectric_response": {"method": "Perturbation theory in r²SCAN+rVV10 by our DFT code, on a shifted 2×2×2 mesh, with the ions' part from the harmonic modes at Γ. One soft mode can dominate that part in a cell.", "known_error": "These weren't themselves checked against measurements. In 356 oxide cells both constants were a median 2% above those of a method in VASP, whose static constant erred by about 25% against measured oxides. That one was 1.6 to 1.8 times too high for five of nine films with much La or Zr, and only 0.4 to 0.6 of the four highest measured constants, those of Nb₂O₅, SrTa₂O₆, LaLuO₃ and a bismuth borate.", "electronic_dielectric_constant": 3.94, "static_dielectric_constant": 18.7, "mean_born_charges_e": {"Al": 2.5, "La": 3.99, "N": -2.56, "O": -2.34}}, "run_times": ["r²SCAN+rVV10 relaxation, perturbation theory with a field and Allen–Feldman sums in our DFT code (100 atoms): 532 s on 16 vCPUs (AMD EPYC)."]}